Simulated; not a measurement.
{"formula": "LaAuSe", "space_group": "P4/nmm", "property": "electric field gradients and quadrupole couplings", "method": {"name": "r²SCAN+rVV10", "program": "dft", "known_error": "These runs use's own PAW data, which differ from the ground state's."}, "notes": ["The gradients are for atoms at rest. Vzz is the tensor's principal value of largest size. A coupling is the size of eQVzz/h, for the isotope's tabulated quadrupole moment Q (Stone, IAEA, INDC(NDS)-0833, 2021).", "Spin–orbit coupling is left out, which can move the gradients at and beside Au. In our tests it moved some heavy elements' by next to nothing, and Bi's in Bi₂Se₃ by over half."], "caution": "Some of these results are doubtful; see the notes after them.", "structure": {"origin_choice": 2, "cell": {"a": 4.221, "c": 8.53}, "sites": [["La", "2c", 0.25, 0.25, 0.2801], ["Au", "2a", 0.75, 0.25, 0], ["Se", "2c", 0.25, 0.25, 0.6412]], "relaxed_in": "r²SCAN+rVV10", "starting_structure": "a calculated one from the Alexandria database"}, "values": {"sites": {"La": {"Vzz_1e21_V_per_m2": -0.01}, "Au": {"Vzz_1e21_V_per_m2": 35.5, "asymmetry": 0.0, "Vzz_axis": "along c", "isotope": "197Au", "quadrupole_coupling_size_MHz": 470, "highest_NQR_line_MHz": 235}, "Se": {"Vzz_1e21_V_per_m2": -2.63, "asymmetry": 0.0}}}, "ground_state": {"method": "r²SCAN+rVV10", "program": "dft", "energy_above_hull_meV_per_atom": 66, "magnetic_order": "none"}, "notes_on_the_results": {"notes": ["By Löwdin's projections in the DFT code, Au's d orbitals hold 9.69 electrons, and dxy + dx²−y² − (dxz + dyz)/2 − dz² is +0.03, with z along the axis of Vzz. These counts move charge from anions to cations, so they compare only between sites with like neighbours, and to about 0.03 electron. A positive imbalance makes Vzz more positive, but uneven p orbitals, which aren't counted, often outweigh it.", "The gradient at Au is less sure than the known error says. Those of linear gold(I) were 11 to 38% too small, and those of square-planar gold(III) up to 1.9 mm/s off, most of all where the measured one is near zero.", "At La and Se, a coarser mesh of k-points may change the gradient by up to a quarter, or by 0.04 × 10²¹ V/m² where it is small.", "At La the asymmetry comes out as 0.00, and 139La's coupling and highest NQR line as 0.061 and 0.013 MHz. Only Vzz is given as a value, and it shows only that the gradient is near zero, since in a metal so small a one may be mostly the k-mesh's noise."]}, "run_times": {"this_property": ["r²SCAN+rVV10 single point with electric field gradients (6 atoms, 2,700 k-points): 53 s on 4 vCPUs (Intel Xeon).", "r²SCAN+rVV10 single point with electric field gradients on a coarser k-mesh as a check (6 atoms, 1,210 k-points): 16 s on 4 vCPUs (Intel Xeon).", "r²SCAN+rVV10 single point (6 atoms, 576 k-points): 28 s on 4 vCPUs (AMD EPYC).", "Together these used 6.5 vCPU-minutes."]}}